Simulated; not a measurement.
{"property": "formation energy and charge levels of a defect in a 2D semiconductor or insulator", "host": "monolayer MoSe₂ (2H)", "formula": "MoSe2", "defect": "Si on a site of Se beside a vacancy on a site of Se across the layer", "symbol": "Si_Se–v_Se(across)", "series": ["Atoms on a site of Se, beside a vacancy on a site of Se across the layer, in monolayer MoSe₂, with what is put in changing", "Monolayers with Si on the site of an anion beside a vacancy on the site of an anion across the layer, with the host changing"], "method": "Plane-wave PAW DFT in our DFT code, on a free-standing monolayer that repeats only in its plane, with no symmetry and no vibrations. r²SCAN+rVV10 made 89 rough relaxations in a cell of 48 sites at one k-point, from different sites, remade bonds, random moves and net spins, and from the lowest neutral shapes among 120 relaxations in a learned potential. The search had no starts from the learned potential PET-MAD. In 3,051 other cases its starts gave a neutral form over 0.1 eV (4% of a typical gap) below the other first starts' in 1.0%, and such a form of another defect in 2.4%. That test covered only neutral states. r²SCAN+rVV10 relaxed the lowest few at each charge in the main cell of 108 sites at Γ, and HSE06, which has no dispersion here, relaxed the lowest few of those, and each charge's shape at the next. r²SCAN+rVV10 also tried HSE06's lowest. rev-vdW-DF2 relaxed only r²SCAN+rVV10's lowest, or failing that HSE06's. Each of these three functionals has its own lattice, which is held. Forces were brought under 0.025 eV/Å. The charges from −2 to +2 were tried. The screened hybrid is a single point on HSE06's structure. It is r²SCAN with a share of exact exchange that follows the sheet's calculated screening, from 6% at short range to 100% at long range. Spin–orbit coupling is only in the values that name it, which are single points with any moment along the normal. Each listed charge's lowest state in the main cell was tested by our DFT code's search for lower electronic states. A charged cell is corrected to a lone defect by our own form of the dielectric-slab correction (after Komsa and others, Phys. Rev. X 4, 031044), with r²SCAN+rVV10's static polarisabilities and the far atoms' potentials.", "lab_check_and_known_error": "This kind missed its lab check for levels, sites and ionisation energies, and passed it for the type of doping. The levels were measured by tunnelling in Mo and W dichalcogenides on substrates, while these sheets are free, and are themselves uncertain by 0.1 to 0.35 eV. With spin–orbit shifts added, HSE06's one-electron levels missed 21 measured depths by 0.30 eV on average (14% of the gap, against a mark of 10%), mostly by being shallower, and ordered 87% of clearly different pairs rightly. Its charge transition levels missed 12 by 0.29 eV (15%), the screened hybrid's by 0.27 (14%), and both ordered only 55% rightly. HSE06 had the measured type of doping in 24 of 26 cases, and the site, shape or spin in 10 of 14, some of them measured on thicker crystals, and two hosts' ionisation energies missed by 3% on average. Before doubtful measurements were set aside those were 25 of 29, 10 of 15 and, for three hosts, 6%. No formation energy was checked against a measurement. In r²SCAN+rVV10, and mostly in Mo and W dichalcogenides, a cell about twice as large moved formation energies and levels by 0.02 eV on average (under 1% of the mean energy or gap), though a shallow carrier's can move by 0.2. In that functional VASP repeated 49 formation energies to 0.02 eV on average (0.7% of their mean size), and 99 levels to under 0.01 eV (0.3% of the gap). In 59 cases from across this kind, a search with three times the starts found an HSE06 state that was over 0.1 eV lower (4% of a typical gap) at 10 of 195 charges, by up to 0.85 eV, though at none in a Mo or W dichalcogenide.", "definitions": "A defect counts as named while its guests stay near their sites and no other atom leaves its own by most of a bond. Other defects of the same atoms, such as swaps, weren't searched in full. Charge transition levels are thermodynamic, between the lowest shapes and spins found at each charge, and include the weakly screened energy of charging a sheet in vacuum. Of the band gaps, only the screened hybrid's and G₀W₀'s have that energy too, so a level just beyond another method's edge (a negative depth) can be inside a free sheet's gap. The screened hybrid's depths can be a few tenths of an eV too large, as its gap is mostly wider than G₀W₀'s and lacks spin–orbit coupling. A substrate or a dielectric would narrow the gap, and make donors and acceptors shallower. A carrier spreads over the cell if its mean weight on the outer half of the atoms is over 60% of that on all. A charge that is only such a carrier isn't counted, and a method that doesn't hold a charge has no value for its levels. A defect that is positive at mid-gap acts as a donor, and one that is negative as an acceptor, while a neutral one may still be a deep trap. There two charges are given where a level lies within 0.1 eV, and a neutral defect's spread carrier counts as given up. The screening length is 2π times the in-plane polarisability. One-electron levels are Kohn–Sham eigenvalues above that method's valence band, aligned by the far atoms with no charge correction. They're among the ten bands on either side of the last filled one, less those that spread over the cell. Without spin or spin–orbit coupling each holds two electrons. HSE06's solid reservoirs have r²SCAN+rVV10's cells, which are scaled to its own minimum unless they hold layers, chains or molecules. In a limit that is rich in one of the host's elements, the monolayer sets the other's, and no further compound is considered. A method in which the monolayer is unstable against its elements has no such limits. Heights count from the bent sheet, and nearest atoms are in Å from the defect's middle, with z along the normal. Moments are Hirshfeld's. A small v is a vacancy.", "notes": ["Si_Se–v_Se(across)(-1) has opposed moments in HSE06, which favours them, so it may be a broken-symmetry stand-in for the true spin state. Its largest moment is 0.7 μB there, and 0.6 in r²SCAN+rVV10.", "At the charge +2, r²SCAN+rVV10 didn't hold a further hole at the defect.", "At the charge +1, HSE06 didn't hold a further hole at the defect."], "host_values": {"lattice_constants_Å": {"HSE06": [3.281], "r²SCAN+rVV10": [3.304], "rev-vdW-DF2": [3.304]}, "bonds_in_HSE06_Å": {"Mo–Se": [2.51]}, "band_gap_eV": {"HSE06": 1.98, "screened hybrid": 2.44, "r²SCAN+rVV10": 1.57, "rev-vdW-DF2": 1.49, "r²SCAN+rVV10 with spin–orbit coupling": 1.46, "G₀W₀ from r²SCAN, on HSE06's structure": 2.18}, "valence_band_from_the_vacuum_eV": {"HSE06": -5.72, "screened hybrid": -5.99, "r²SCAN+rVV10": -5.58, "rev-vdW-DF2": -5.53, "r²SCAN+rVV10 with spin–orbit coupling": -5.48}, "static_screening_length_in_r²SCAN+rVV10_Å": 49.5, "carriers_trapped_by_the_perfect_sheet": {"about": "In the same cells and methods, the sheet with no defect was searched for a pair of holes or of electrons that traps itself, from joined atoms and broken bonds, and in HSE06 for a single carrier, from a few distortions. A positive depth means that they are lower trapped than in the band, and a negative one that the state is metastable. No barrier to trapping was calculated, and none of this was checked against a measurement.", "states": [{"carriers": "an electron", "structure_in_HSE06": "No bond is made or broken. The largest moment is 0.53 μB, on Mo.", "transition": "(0/-1)", "below_the_conduction_band_eV": {"HSE06": -0.29, "screened hybrid": -0.07}}]}, "formation_energy_eV_per_formula_unit": {"HSE06": -2.31, "r²SCAN+rVV10": -2.05, "rev-vdW-DF2": -1.85}}, "formation_energy_when_neutral_eV": {"from diamond-structure Si and solid Se (P3_121)": {"HSE06": 5.59, "r²SCAN+rVV10": 5.58, "rev-vdW-DF2": 5.22}, "on the two limits": "They are lower bounds, since a guest's own compounds with the host's elements may form first, which can raise them by several eV.", "Mo-rich, with Si from diamond-structure Si": {"HSE06": 3.28, "r²SCAN+rVV10": 3.54, "rev-vdW-DF2": 3.37}, "Se-rich, with Si from diamond-structure Si": {"HSE06": 5.59, "r²SCAN+rVV10": 5.58, "rev-vdW-DF2": 5.22}}, "energy_to_part_it_into_its_two_neutral_defects_eV": {"HSE06": 0.15, "r²SCAN+rVV10": 0.21, "rev-vdW-DF2": 0.15}, "charge_with_the_Fermi_level_at_mid_gap": {"HSE06": "0", "screened hybrid": "0", "r²SCAN+rVV10": "0", "rev-vdW-DF2": "0"}, "charges_stable_within_the_gap": {"HSE06": [0, -1], "screened hybrid": [0, -1]}, "charge_transition_levels": [{"transition": "(0/-1)", "from_the_vacuum_eV": {"HSE06": -4.36, "screened hybrid": -4.33, "r²SCAN+rVV10": -4.34, "rev-vdW-DF2": -4.25, "r²SCAN+rVV10 with spin–orbit coupling": -4.33}, "above_the_valence_band_eV": {"HSE06": 1.37, "screened hybrid": 1.66, "r²SCAN+rVV10": 1.24, "rev-vdW-DF2": 1.28, "r²SCAN+rVV10 with spin–orbit coupling": 1.15}, "below_the_conduction_band_eV": {"HSE06": 0.61, "screened hybrid": 0.78, "r²SCAN+rVV10": 0.33, "rev-vdW-DF2": 0.21, "r²SCAN+rVV10 with spin–orbit coupling": 0.32}}, {"transition": "(-1/-2)", "from_the_vacuum_eV": {"HSE06": -3.48, "screened hybrid": -3.45, "r²SCAN+rVV10": -3.47, "rev-vdW-DF2": -3.38, "r²SCAN+rVV10 with spin–orbit coupling": -3.46}, "above_the_valence_band_eV": {"HSE06": 2.25, "screened hybrid": 2.54, "r²SCAN+rVV10": 2.11, "rev-vdW-DF2": 2.15, "r²SCAN+rVV10 with spin–orbit coupling": 2.02}, "below_the_conduction_band_eV": {"HSE06": -0.27, "screened hybrid": -0.1, "r²SCAN+rVV10": -0.54, "rev-vdW-DF2": -0.66, "r²SCAN+rVV10 with spin–orbit coupling": -0.55}, "notes_on_the_results": {"caution": ["In HSE06 and the screened hybrid the perfect sheet's own level for trapped electrons is deeper than this one or within 0.2 eV of it, so in this step the defect holds them little better, if at all."]}}], "agreement_of_the_methods": "HSE06, r²SCAN+rVV10 and rev-vdW-DF2 agree on the sign of the formation energy from the elements, and span 0.37 eV, or 7% of the largest. HSE06, screened hybrid, r²SCAN+rVV10 and rev-vdW-DF2 agree on its charge at mid-gap. From the vacuum, the 4 functionals' (0/-1) levels span 0.11 eV, or 6% of HSE06's gap. From the vacuum, the 4 functionals' (-1/-2) levels span 0.10 eV, or 5% of HSE06's gap.", "states": [{"charge": 0, "method": "HSE06", "net_spin_μB": 0, "structure": "One Si lies 0.43 Å inwards from a site of Se, with 3 Mo at 2.32 Å. A site of Se is empty, and around it Mo–Mo is 3.45 Å, against 3.28 Å in the perfect sheet. The two sites are 3.30 Å apart, one above the other.", "Bader_charges_e": ["Si +0.30"], "one_electron_levels_in_the_gap_eV": {"HSE06": ["1.54 (×2): empty, 72% on Mo, 27% on Se", "1.80: empty, 43% on Mo, 34% on Si, 22% on Se"], "r²SCAN+rVV10 with spin–orbit coupling": ["1.00 (×4): empty", "1.35 (×2): empty"]}, "nearest_atoms": ["Si 0.00 0.00 1.26", "Mo 0.00 -1.99 0.07", "Mo -1.73 1.00 0.06", "Mo 1.73 0.99 0.06", "Se 1.62 2.82 -1.63", "Se -1.63 -2.81 -1.64", "Se 1.63 -2.81 -1.63", "Se -3.25 -0.01 -1.64", "Se -1.62 2.82 -1.64", "Se 3.25 -0.01 -1.63", "Se -1.67 2.84 1.71", "Se 1.67 2.84 1.71", "Se -3.30 0.02 1.71", "Se 1.63 -2.87 1.71", "Se 3.30 0.02 1.71", "Se -1.63 -2.87 1.71"]}, {"charge": -1, "method": "HSE06", "net_spin_μB": 1, "structure": "One Si lies 0.45 Å inwards from a site of Se, with 3 Mo at 2.34 Å. A site of Se is empty, and around it Mo–Mo is 3.47 (×2) and 3.60 Å, against 3.28 Å in the perfect sheet. The two sites are 3.30 Å apart, one above the other.", "largest_moments_μB": ["Mo 0.72", "Mo 0.72", "Mo -0.38", "Mo -0.11"], "Bader_charges_e": ["Si +0.22"], "one_electron_levels_in_the_gap_eV": {"HSE06": ["0.12: up, filled, 72% on Mo, 25% on Se", "0.60: up, filled, 70% on Mo, 28% on Se", "1.79: up, empty, 66% on Mo, 26% on Se, 9% on Si", "0.06: down, filled, 70% on Mo, 26% on Se", "0.21: down, filled, 70% on Mo, 27% on Se", "1.73: down, empty, 64% on Mo, 26% on Se, 9% on Si"], "r²SCAN+rVV10 with spin–orbit coupling": ["0.06: filled", "0.10: filled", "0.16: filled", "0.69: filled", "1.26 (×2): empty"]}, "charge_correction_eV": 0.7, "nearest_atoms": ["Si 0.00 0.01 1.25", "Mo 0.00 -1.99 0.07", "Mo 1.80 0.98 0.10", "Mo -1.80 0.98 0.11", "Se 1.64 -2.81 -1.63", "Se -1.64 -2.81 -1.63", "Se -1.63 2.79 -1.61", "Se 1.63 2.79 -1.61", "Se 3.27 -0.03 -1.64", "Se -3.27 -0.03 -1.64", "Se 1.64 -2.87 1.71", "Se -1.64 -2.87 1.71", "Se 1.66 2.87 1.72", "Se -1.66 2.87 1.73", "Se 3.34 -0.02 1.74", "Se -3.34 -0.02 1.75"], "next_states_found": [{"higher_by_eV": {"HSE06": 0.08}, "net_spin_μB": 1, "structure": "One Si lies 0.09 Å inwards from a site of Se, with 3 Mo at 2.41 Å. A site of Se is empty, and around it Mo–Mo is 3.23 Å, against 3.28 Å in the perfect sheet. The two sites are 3.30 Å apart, one above the other."}]}, {"charge": -2, "method": "HSE06", "net_spin_μB": 2, "structure": "One Si lies 0.45 Å inwards from a site of Se, with 3 Mo at 2.35 Å. A site of Se is empty, and around it Mo–Mo is 3.55 Å, against 3.28 Å in the perfect sheet. The two sites are 3.30 Å apart, one above the other.", "largest_moments_μB": ["Mo 0.80", "Mo 0.80", "Mo 0.80", "Mo -0.16", "Mo -0.16", "Mo -0.16", "Si -0.15"], "Bader_charges_e": ["Si +0.12"], "one_electron_levels_in_the_gap_eV": {"HSE06": ["0.18 (×2): up, filled, 72% on Mo, 25% on Se", "0.78 (×2): up, filled, 72% on Mo, 27% on Se", "0.33 (×2): down, filled, 69% on Mo, 26% on Se, 5% on Si", "0.56: down, filled, 64% on Mo, 24% on Se, 11% on Si"], "r²SCAN+rVV10 with spin–orbit coupling": ["0.08: filled", "0.19: filled", "0.24: filled", "0.31: filled", "0.42: filled", "0.89 (×2): filled"]}, "charge_correction_eV": 2.86, "nearest_atoms": ["Si 0.00 0.00 1.26", "Mo 0.00 -2.05 0.12", "Mo -1.78 1.02 0.12", "Mo 1.78 1.03 0.12", "Se -1.62 2.82 -1.62", "Se 1.63 -2.81 -1.62", "Se 3.25 -0.01 -1.62", "Se 1.62 2.82 -1.62", "Se -3.25 -0.01 -1.62", "Se -1.63 -2.81 -1.61", "Se -1.66 2.90 1.74", "Se -3.34 -0.01 1.74", "Se 1.68 -2.88 1.74", "Se 3.34 -0.01 1.74", "Se 1.66 2.90 1.74", "Se -1.68 -2.88 1.74"], "next_states_found": [{"higher_by_eV": {"HSE06": 0.14}, "net_spin_μB": 2, "structure": "One Si lies 0.12 Å inwards from a site of Se, with 3 Mo at 2.41 and 2.43 (×2) Å. A site of Se is empty, and around it Mo–Mo is 3.26 (×2) and 3.41 Å, against 3.28 Å in the perfect sheet. The two sites are 3.30 Å apart, one above the other."}, {"higher_by_eV": {"HSE06": 0.18}, "net_spin_μB": 0, "structure": "One Si lies 0.16 Å inwards from a site of Se, with 3 Mo at 2.42 Å. A site of Se is empty, and around it Mo–Mo is 3.32 (×2) and 3.42 Å, against 3.28 Å in the perfect sheet. The two sites are 3.30 Å apart, one above the other. Its moments are opposed (a broken-symmetry state), so this isn't a true gap between multiplets."}]}], "lowest_neutral_shapes_of_the_search": [{"method": "r²SCAN+rVV10, roughly, in the small cell", "above_the_lowest_eV": 0.0, "net_spin_μB": 0, "structure": "One Si lies 0.46 Å inwards from a site of Se, with 3 Mo at 2.33 Å. A site of Se is empty, and around it Mo–Mo is 3.49 Å, against 3.30 Å in the perfect sheet. The two sites are 3.32 Å apart, one above the other."}, {"method": "r²SCAN+rVV10, roughly, in the small cell", "above_the_lowest_eV": 1.07, "net_spin_μB": 0, "structure": "One Si lies 0.36 Å outwards and 0.15 Å sideways from a site of Se, with 3 Mo at 2.61, 2.64 and 2.68 Å. A site of Se is empty, and around it Mo–Mo is 2.71, 3.04 and 3.10 Å, against 3.30 Å in the perfect sheet. The two sites are 3.32 Å apart, one above the other. Of the host's atoms, these have drawn together: Mo–Mo from 3.30 to 2.71 Å."}], "run_times": ["r²SCAN+rVV10 single point in our DFT code (48 atoms): 16 s on 4 vCPUs (AMD EPYC).", "r²SCAN+rVV10 rough relaxations of the search, up to eight in turn, in our DFT code, 24 runs (47 atoms): 50 to 2,421 s each on 4 vCPUs (AMD EPYC 9755).", "relaxations with a learned potential, and not DFT (47 atoms): 7 s on one shared H100.", "r²SCAN+rVV10 single point in our DFT code, 5 runs (107 to 108 atoms): 37 to 247 s each on 16 vCPUs (AMD EPYC, AMD EPYC 9755).", "r²SCAN+rVV10 relaxation in our DFT code, 15 runs (107 atoms): 115 to 440 s each on 16 vCPUs (AMD EPYC 9755).", "HSE06 single point in our DFT code (108 atoms): 18 s on one H200.", "HSE06 relaxation in our DFT code, 8 runs (107 atoms): 13 to 34 s each on one H100.", "HSE06 search for a lower electronic state in our DFT code, 4 runs (107 atoms): 42 to 67 s each on one H100.", "r²SCAN+rVV10 search for a lower electronic state in our DFT code, 5 runs (107 atoms): 462 to 860 s each on 16 vCPUs (AMD EPYC 9755, Intel Xeon 6975P-C).", "screened hybrid single point in our DFT code (108 atoms): 23 s on one H200.", "screened hybrid single point with a search for a lower electronic state in our DFT code, 3 runs (107 atoms): 49 to 114 s each on one H100.", "rev-vdW-DF2 single point in our DFT code (108 atoms): 30 s on 16 vCPUs (AMD EPYC).", "rev-vdW-DF2 relaxation with a search for a lower electronic state in our DFT code, 3 runs (107 atoms): 127 to 757 s each on 16 vCPUs (AMD EPYC 9755).", "r²SCAN+rVV10 spin–orbit single point in our DFT code (108 atoms): 14 s on one H200.", "r²SCAN+rVV10 spin–orbit single point with a search for a lower electronic state in our DFT code, 3 runs (107 atoms): 21 to 49 s each on one H100."]}